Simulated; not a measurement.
{"formula": "Ba2PdAl", "space_group": "R3m", "property": "electric field gradients and quadrupole couplings", "method": {"name": "r²SCAN+rVV10", "program": "our DFT code", "known_error": "In our tests on 74 crystals, none a known magnet or with a U, 83 quadrupole couplings lay typically 10% from the measured ones, but small ones can be far off, and in four salts with nearly degenerate d orbitals Fe's Mössbauer splittings were mostly 1.6 to 3 times too large."}, "notes": ["The gradients are for atoms at rest. Vzz is the tensor's principal value of largest size. A coupling is the size of eQVzz/h, for the isotope's tabulated quadrupole moment Q (Stone, IAEA, INDC(NDS)-0833, 2021). A site's number counts its element's sites in the structure's order.", "The gradient at Pd is what is left of large parts that cancel. In our repeats of gradients over 0.3 × 10²¹ V/m² that passed our other checks, our DFT code's and VASP's sizes differed by over a quarter at 3 of 36 sites of Pd and 12 of 55 of Pt.", "The gradients are those of the magnetic state, whose order, uneven filling of the orbitals or slight distortion can give a site a gradient or an asymmetry that the structure's symmetry forbids. Where it makes a site's atoms differ, the largest is given. An NQR line leaves out the hyperfine field of that order, which would split it.", "The remaining notes are on the crystal's structure and ground state.", "r²SCAN+rVV10 can give a metal moments that are too large, or that the real one lacks, and can choose the wrong order."], "caution": "Some of these results are doubtful; see the notes after them.", "structure": {"cell": {"a": 4.472, "c": 26.468}, "sites": [["Ba", "3a", 0, 0, 0], ["Ba", "3a", 0, 0, 0.1713], ["Pd", "3a", 0, 0, 0.4189], ["Al", "3a", 0, 0, 0.7524]], "relaxed_in": "r²SCAN+rVV10", "starting_structure": "a calculated one from the Alexandria database"}, "values": {"sites": {"Ba1": {"Vzz_1e21_V_per_m2": -4.71, "asymmetry": 0.0, "isotope": "137Ba", "quadrupole_coupling_size_MHz": 26.9, "highest_NQR_line_MHz": 13.4}, "Ba2": {"Vzz_1e21_V_per_m2": -4.64, "asymmetry": 0.0, "isotope": "137Ba", "quadrupole_coupling_size_MHz": 26.5, "highest_NQR_line_MHz": 13.2}, "Pd": {"Vzz_1e21_V_per_m2": 6.31, "asymmetry": 0.0, "isotope": "105Pd", "quadrupole_coupling_size_MHz": 101, "highest_NQR_line_MHz": 30.2}, "Al": {"Vzz_1e21_V_per_m2": 1.41, "asymmetry": 0.0, "Vzz_axis": "along c", "isotope": "27Al", "quadrupole_coupling_size_MHz": 4.99, "highest_NQR_line_MHz": 1.5}}}, "ground_state": {"method": "r²SCAN+rVV10", "program": "our DFT code", "energy_above_hull_meV_per_atom": 38, "magnetic_order": "ferromagnetic", "kind_of_order_is_decided_in_this_method": false}, "notes_on_the_results": {"notes": ["By Löwdin's projections, Al's p orbital along the axis of Vzz holds 0.75 electrons, and the two across it 0.70 each on average. These counts move charge from anions to cations, so they compare only between sites with like neighbours, and to about 0.03 electron. In our tests an imbalance of under 0.2 electron followed the gradient poorly.", "At Ba1, Ba2 and Pd, a coarser mesh of k-points may change the gradient by up to a quarter, or by 0.04 × 10²¹ V/m² where it is small.", "The remaining notes are on the crystal's structure and ground state.", "The magnetic order is undecided, since no order with opposed spins was tried."]}, "run_times": {"this_property": ["Our DFT code, r²SCAN+rVV10 single point with electric field gradients, 2 runs (4 atoms, spin-polarised): 56 s (2,916 k-points) and 2.1 min (8,000 k-points) on 16 vCPUs (AMD EPYC).", "Our DFT code, r²SCAN+rVV10 single point (4 atoms, 1,350 k-points, spin-polarised): 47 s on 16 vCPUs (AMD EPYC).", "Together these used 62 vCPU-minutes."]}}